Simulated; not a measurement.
{"formula": "Ce6Si4S17", "space_group": "P-1", "property": "relaxed structure and ground state", "method": {"name": "r²SCAN+D3", "program": "dft", "in_general": "The crystal is relaxed with density functional theory in a plane-wave PAW code, using r²SCAN+D3, with spin. That is r²SCAN, a meta-GGA functional, with the D3(BJ) correction for dispersion forces. DFT starts from a learned potential's guess (PET-MAD or PET-OMat) where that lies near the starting structure, and from the starting structure too where the guess goes far. A few collinear magnetic orders are tried wherever a moment survives, and the relaxation keeps the starting symmetry unless such an order lowers it. All this is at 0 K, for perfectly ordered crystals, without zero-point energy, spin–orbit coupling or a Hubbard U. D3 adds an attraction between pairs of atoms, whose strength goes by their elements and their numbers of neighbours. It is used with Becke–Johnson damping and without its three-body term. D4 has one, but its pair terms differ too, since they depend on charges and have other fitted numbers. In the binding between layers, chains or molecules, that difference outweighed the triples in about half of 38 crystals that we compared. For some elements the pairs' strength can change abruptly with the number of neighbours, which put steps of up to 75 meV per atom in the energies of their measured crystals as we scaled the cells. Such steps turned up with Cr, Mn, Fe, Co, Ni, Ge, Mo, Tc, Ru, Pd, In, Sn, W, Re, Tl and Pb, though seldom with some of them."}, "notes": ["r²SCAN leaves the 4f electron of trivalent Ce at the Fermi level, which can make an insulator a metal. A partly filled 4f shell has several states in r²SCAN, and a calculation can end in one that is up to 0.1 eV per atom above the lowest."], "structure": {"cell": {"a": 8.94, "b": 9.982, "c": 14.27, "alpha": 82.12, "beta": 86.91, "gamma": 89.46}, "sites": [["Ce", "2i", 0.0213, 0.2681, 0.4595], ["Ce", "2i", 0.0822, 0.5798, 0.1667], ["Ce", "2i", 0.1056, 0.8838, 0.8177], ["Ce", "2i", 0.3296, 0.9138, 0.3418], ["Ce", "2i", 0.3702, 0.5677, 0.675], ["Ce", "2i", 0.4469, 0.2383, 0.0005], ["Si", "2i", 0.2306, 0.9384, 0.0983], ["Si", "2i", 0.25, 0.0006, 0.5845], ["Si", "2i", 0.2518, 0.5592, 0.9233], ["Si", "2i", 0.2736, 0.5581, 0.394], ["S", "2i", 0.0085, 0.8728, 0.1129], ["S", "2i", 0.0144, 0.9959, 0.6226], ["S", "2i", 0.0415, 0.6473, 0.9522], ["S", "2i", 0.07, 0.6455, 0.7218], ["S", "2i", 0.1046, 0.7, 0.3454], ["S", "2i", 0.1853, 0.4809, 0.5323], ["S", "2i", 0.2473, 0.1147, 0.1669], ["S", "2i", 0.2576, 0.3848, 0.8509], ["S", "2i", 0.2954, 0.8088, 0.5411], ["S", "2i", 0.2979, 0.4102, 0.3031], ["S", "2i", 0.3112, 0.1344, 0.4627], ["S", "2i", 0.3217, 0.9815, 0.9564], ["S", "2i", 0.3403, 0.5002, 0.0571], ["S", "2i", 0.3555, 0.0299, 0.7075], ["S", "2i", 0.3666, 0.7834, 0.1665], ["S", "2i", 0.3847, 0.7113, 0.8392], ["S", "2i", 0.4813, 0.6544, 0.3956]], "relaxed_in": "r²SCAN+D3", "starting_structure": "a measured one from the Crystallography Open Database", "before_relaxation": {"space_group": "P-1", "cell": {"a": 8.958, "b": 10.002, "c": 14.265, "alpha": 82.19, "beta": 86.89, "gamma": 89.51}, "sites": [["Ce", "2i", 0.0225, 0.2687, 0.4591], ["Ce", "2i", 0.0816, 0.5789, 0.1666], ["Ce", "2i", 0.1061, 0.8846, 0.8183], ["Ce", "2i", 0.3303, 0.9135, 0.3421], ["Ce", "2i", 0.372, 0.569, 0.6733], ["Ce", "2i", 0.4467, 0.2395, 0.0006], ["Si", "2i", 0.2311, 0.9382, 0.0987], ["Si", "2i", 0.25, 0, 0.5846], ["Si", "2i", 0.2513, 0.559, 0.9227], ["Si", "2i", 0.2735, 0.5567, 0.3949], ["S", "2i", 0.0097, 0.8719, 0.1133], ["S", "2i", 0.0137, 0.9964, 0.6229], ["S", "2i", 0.0422, 0.6473, 0.9524], ["S", "2i", 0.0718, 0.6453, 0.721], ["S", "2i", 0.1059, 0.7, 0.346], ["S", "2i", 0.1841, 0.4821, 0.5327], ["S", "2i", 0.2477, 0.1134, 0.1681], ["S", "2i", 0.2585, 0.3851, 0.8502], ["S", "2i", 0.2946, 0.8095, 0.5402], ["S", "2i", 0.2972, 0.4107, 0.3047], ["S", "2i", 0.3117, 0.1351, 0.4627], ["S", "2i", 0.3215, 0.9808, 0.9572], ["S", "2i", 0.3407, 0.5015, 0.0567], ["S", "2i", 0.3555, 0.0297, 0.7074], ["S", "2i", 0.3674, 0.7844, 0.1666], ["S", "2i", 0.3855, 0.7114, 0.8395], ["S", "2i", 0.4818, 0.652, 0.3981]]}}, "values": {"volume_Å3_per_atom": 23.33, "density_g_per_cm3": 3.95, "formation_energy_eV_per_atom": -1.73, "band_gap_eV": 0.59, "least_direct_gap_eV": 0.71, "magnetic_order": "ferrimagnetic", "net_spin_moment_μB_per_formula_unit": 2.0, "largest_atomic_spin_moment_μB": 1.0}, "measured": ["Measured at an unlisted temperature: a = 8.958 Å, b = 10.002 Å, c = 14.265 Å, α = 82.19°, β = 86.89° and γ = 89.51° (Gauthier et al., Chemistry of Materials 15, 828, 2003; COD 4002576). The relaxed volume is 0.4% smaller. In the measured cell, the relaxed fractional coordinates put every atom within 0.05 Å of its measured place."], "notes_on_the_results": {"notes": ["Relaxed Ce₆Si₄S₁₇: space group P-1, 54 atoms in the primitive cell, 23.33 Å³ per atom, 3.95 g/cm³", "Neighbours: Ce1 and Ce2 have 9 S at 2.78 to 3.42 Å. Ce3, Ce4 and Ce6 have 8 S at 2.87 to 3.23 Å. Ce5 has 7 S at 2.85 to 3.03 Å. Si1, Si2, Si3 and Si4 have 4 S at 2.09 to 2.15 Å [SiS₄ tetrahedron, angles 102 to 118°]. S1, S11, S14 and S17 have 1 Si at 2.09 to 2.10 Å and 2 Ce at 2.85 to 3.00 Å. S2 has 1 Si at 2.15 Å and 4 Ce at 3.01 to 3.33 Å. S3, S5, S6, S7, S8, S9, S12, S13, S15 and S16 have 1 Si at 2.11 to 2.14 Å and 3 Ce at 2.87 to 3.27 Å. S4 has 4 Ce at 2.78 to 2.93 Å. S10 has 1 Si at 2.10 Å and 3 Ce (1 at 3.01, 1 at 3.13 and 1 at 3.42 Å). The shortest Ce–Si distance is 3.55 Å.", "Formation energy: −1.730 eV per atom, from fcc Ce (space group Fm-3m), Si (space group Fd-3m) and orthorhombic S₈ (space group Fddd).", "Magnetism: undecided, since the lowest states are too close to rank with confidence. One has opposed spins and no net moment, and the results here are for another, which is ferrimagnetic, with a net moment of 2.00 μB per formula unit (μ₀M = 0.037 T). Spins are opposed in all of the Ce1–Ce5 pairs at 4.29 Å and in none of the Ce1–Ce4 pairs at 4.35 Å. The pairs that S bridges at over 140° are Ce–S–Ce at 5.51 to 6.03 Å (141 to 154°), all opposed; Ce–S–Ce at 5.58 Å (145 to 147°), half opposed; and Ce–S–Ce at 5.63 Å (145°), all parallel. The moments within atomic spheres, whose radii are about 0.4 of each atom's shortest bond and so grow with it, are Ce1 −0.98, Ce2 0.99, Ce3 0.99, Ce4 −1.00, Ce5 1.00, Ce6 0.99 μB.", "No state is clearly lower than this one, of those found from 55 collinear starts. On the structure relaxed from parallel spins, rougher runs with fewer k-points give the states these energies in meV per Ce, by the share of pairs that are opposed: none of Ce1–Ce5 at 4.29 Å, none of Ce1–Ce4 at 4.35 Å, none of Ce3–Ce5 at 4.56 Å, none of Ce2–Ce5 at 4.67 Å, all of Ce3–Ce6 at 4.94 Å, none of Ce4–Ce5 at 5.51 Å, all of Ce4–Ce6 at 5.58 Å and none of Ce1–Ce5 at 5.64 Å, −0.5; parallel, −0.5; none of Ce1–Ce5 at 4.29 Å, none of Ce1–Ce4 at 4.35 Å, none of Ce3–Ce5 at 4.56 Å, all of Ce2–Ce5 at 4.67 Å, all of Ce3–Ce6 at 4.94 Å, none of Ce4–Ce5 at 5.51 Å, all of Ce4–Ce6 at 5.58 Å and none of Ce1–Ce5 at 5.64 Å, −0.4; this order (all of Ce1–Ce5 at 4.29 Å, none of Ce1–Ce4 at 4.35 Å, none of Ce3–Ce5 at 4.56 Å, none of Ce2–Ce5 at 4.67 Å, none of Ce3–Ce6 at 4.94 Å, all of Ce4–Ce5 at 5.51 Å, all of Ce4–Ce6 at 5.58 Å and all of Ce1–Ce5 at 5.64 Å), 0. With the full k-points, and relaxed only where that promised a gain, this state lies 0.1 meV per Ce above parallel spins. That is within these runs' error, and here the simpler state is shown. The list leaves out further states, from −0.4 up.", "Band gap (r²SCAN+D3): 0.59 eV, from the top of the valence bands at Γ in the minority spin to the bottom of the conduction bands at Γ in the other. The least direct gap within one spin is 0.71 eV, at the zone-boundary point k = (0, 0, 0.5). Here k is in the reciprocal axes of the conventional cell."]}, "run_times": {"this_calculation": ["The learned potential PET-MAD, first guess at the structure, which DFT may not use (54 atoms): 14 s on 4 vCPUs (Intel Xeon).", "r²SCAN+D3 single point, 47 runs: from 9.1 min (54 atoms, 12 k-points, spin-polarised, light settings) to 1.8 h (108 atoms, 6 k-points, spin-polarised, light settings) on 16 vCPUs, summing to 31 h.", "r²SCAN+D3 single point, 20 runs (spin-polarised): from 24 min (108 atoms, 6 k-points, light settings) to 6.9 h (108 atoms, 9 k-points, light settings) on 32 vCPUs, summing to 49 h.", "r²SCAN+D3 relaxation, with its SCF unconverged (54 atoms, 18 k-points, spin-polarised): 10 min on 16 vCPUs (Intel Xeon).", "r²SCAN+D3 relaxation (54 atoms, 18 k-points, spin-polarised, 8 steps): 2.0 h on 32 vCPUs (Intel Xeon).", "r²SCAN+D3 single point, with its SCF unconverged, 23 runs: from 4.1 min (54 atoms, 12 k-points, spin-polarised, light settings) to 42 min (54 atoms, 36 k-points, spin-polarised) on 16 vCPUs, summing to 8.0 h.", "r²SCAN+D3 single point with band energies, with its SCF unconverged, 4 runs (54 atoms, 36 k-points, spin-polarised): from 24 min (bands at 81 k-points) to 50 min (bands at 29 k-points) on 16 vCPUs, summing to 2.4 h.", "r²SCAN+D3 single point with band energies, 2 runs (54 atoms, 36 k-points, spin-polarised): 62 min (bands at 29 k-points) and 84 min (bands at 81 k-points) on 32 vCPUs.", "s-dftd3, D3 dispersion energies at several volumes (54 atoms): 1 s on 4 vCPUs (Intel Xeon).", "Together these used 2383 vCPU-hours."]}}